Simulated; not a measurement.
{"defect": "C in place of Si", "place": "0.3 Å into the amorphous SiO₂ from interface 1, 4H-SiC(1-100) under SiO₂", "stack": "SiO₂ on 4H-SiC(1-100)", "series": ["C on the Si site of amorphous SiO₂ in a stack of SiO₂ on 4H-SiC(1-100), by its depth at interface 1, 4H-SiC(1-100) under SiO₂"], "model": "The clean cell has 265 atoms and is 12.3 × 10.1 Å in the plane. It repeats 13 Å of 4H-SiC and 12 Å of amorphous SiO₂, with no vacuum. In the plane the 4H-SiC has r²SCAN's lattice constant (a = 3.078 Å). The film is one small, fully bonded network of about 2.2 g/cm³, which stands in for the glass. Interface 1 has seven Si–O, four C–Si and three C–O bonds to the film. Interface 2 has seven Si–O, five C–Si and two C–O bonds to the film. The cell is one of 48 networks that were annealed by switching bonds under a model of springs, with four H atoms on chosen sorts of site. The learned potential PET-MAD relaxed the lowest, and r²SCAN chose among eight for a low energy, a clean gap, a small field in the channel and a usual density. The cell was aged until 47 anneals and pushes with PET-MAD proposed nothing that r²SCAN put 0.01 eV lower. r²SCAN then relaxed its atoms and its period. A real interface has many local structures, and this is only one.", "method": "Plane-wave PAW DFT in our DFT code, with waves that fade out about a cutoff of 510 eV and end at 561, the one k-point (¼, ¼, ¼) and 0.01 eV of Gaussian smearing. The meta-GGA r²SCAN and the screened hybrid HSE06 each relaxed all the atoms, at a fixed lattice. The learned potential PET-MAD, which knows no charge, relaxed 50 starts near this site and proposed 15 forms. Rough neutral single points, and then the relaxed states' orbitals, suggested which charges could be stable with the Fermi level between about -1.6 and 4.7 eV on HSE06's scale below. No charge past ±4 was tried, nor past ±2 in a cell that differs from the clean one only by an O atom or an added H. r²SCAN relaxed the likeliest forms, and some that were built by rule, with the charge +4, +3, +2, +1, 0, −1 or −2. In each charge that it held, it also relaxed any new form among the lowest two that another learned potential found from those forms and 32 or more distortions. That search had two rounds, whose starts and forms are counted together, repeats included. The second had more and other distortions, and handed up to twice as many forms to r²SCAN. HSE06 relaxed the lowest of them and further starts, with the charge +2, +1, 0, −1 or −2. Each charge's lowest state was then solved again, in every functional, with a free spin and a search for lower electronic states. A charge counts only if it stays at the defect. Its periodic images are removed by this study's own solution of Komsa and Pasquarello's model, with a Gaussian charge and a fitted dipole between layers of calculated permittivity, lined up at the far atoms. As a check, HSE06 relaxed each state again in a cell of twice the area, without that search. A layer's band edges are calculated apart, in the same functional on a k-mesh, and lined up by the potential at its inner atoms. They are the bulk material's, and lack a thin layer's confinement, though a monolayer's are those of the lone sheet. A crystal's have r²SCAN's shift from spin–orbit coupling, which nothing else has, and a glass's lie in the tails of its bands. No energy has vibrations or temperature.", "known_errors": "Against 10 measured levels of dangling bonds at Si and SiC under SiO₂, HSE06 was 0.58 eV off on average (28% of the gap). That failed our check, as it did no better between like cases than predicting no change. On Si its +1/0 levels were on average 0.31 eV too low (28%), and its 0/−1 levels 0.13 eV too high (12%). On SiC those of a C adatom over a second-layer C, which may not be the measured centre, were 2.01 eV too high (62%). On the hollow site, which was tried afterwards, its +1/0 level was 0.43 eV too low (13%), and its 0/−1 level 0.92 eV too high (28%). Against 46 measured levels of main-group defects in bulk crystals, placed in the middle of such stacks' channels, HSE06 gave a value for 43, and was 0.13 eV off on average (7% of the gap). That missed our marks, but beat predicting no change between like cases. Against 24 measured levels of transition metals placed likewise, HSE06 was 0.18 eV off on average (13% of the gap). That passed our check. Against 9 measured levels in insulators, which are less surely assigned, HSE06 gave a value for 7, and was 0.54 eV off on average (8% of the insulator's calculated gap), mostly too low. That missed our marks, but beat predicting no change between like cases. Against 36 measured valence offsets at insulators, HSE06 was 0.73 eV off on average (36% of their size), mostly too low. That missed our marks, but beat predicting no change between like cases. HSE06's isotropic hyperfine couplings were a median of 22% from 9 measured ones. That missed our marks, but beat predicting no change between like cases. A 4×4 k-mesh moved r²SCAN's formation energies of seven defects by up to 0.03 eV (about 1%) in a stack on Si that is 12 Å wide, and a Si vacancy's by 0.18 eV (about 5%) in one of 11 Å. The search for forms had one round unless the method says two, and it can miss a lower one, above all in a glass. After one round, a harder search put some charge over 0.1 eV lower in r²SCAN in 18 of 70 random defects, by 0.55 eV on average (19% of those formation energies) and up to 1.3. After two, a third round did so in 8 of 50 others, by 0.47 eV on average (23% of those formation energies) and up to 1.0. A state with fewer than two unpaired electrons had our DFT code's light search for lower electronic states, and its standard one lowered none of 180 such states. In 139 defects, VASP's r²SCAN levels on the same structures differed by 0.02 eV on average (0.8% of the first layer's HSE06 gap).", "notes": ["In HSE06 these atoms have left their sites in the clean stack, by up to 4.1 Å: in charge −2, O200. The energies and levels of such a charge include that rearrangement.", "In HSE06's charge −1 and −2 one of the interface's own C–O bonds has broken (C155–O200), which takes up to two electrons. A level that breaks it may be the stack's own, and not the defect's.", "The defect may have further levels in its own layer's wider gap, since a charge whose orbital lies in the bands of 4H-SiC can't be kept on it here.", "At a level outside the gap of 4H-SiC, one of the two charges would in time give its carrier to those bands. It stays at the defect here, since this thin cell's gap is wider or its own atoms hold it."], "conventions": "Edges, levels and orbitals count from each functional's own valence edge of 4H-SiC, where that layer comes nearest to the defect. A formation energy has the Fermi level there, and exchanges atoms with graphite and Si. A solid element has its r²SCAN structure, a dense k-mesh, and no spin unless it's Cr, Mn, Fe, Co or Ni. Atoms keep their numbers in the clean stack. The near atoms' places count from the defect's centre, with z across the layers. Each is at its periodic image nearest that, so a bond may cross the cell's edge. An IAO charge is an atom's charge in our DFT code's intrinsic atomic orbitals. A distortion includes any shift of whole layers against each other, which so small a cell can exaggerate.", "the_site_in_the_clean_stack_in_HSE06": {"atoms": [{"atom": "Si169", "bonds_angstrom": ["O 1.608", "O 1.629", "O 1.630", "C 1.860"], "bond_angles_degrees": [104.2, 105.3, 105.8, 105.9, 115.1, 121.0], "iao_charge": 1.65}]}, "band_edges_eV": {"HSE06": {"4H-SiC": {"valence": 0.0, "conduction": 3.13}, "amorphous SiO₂": {"valence": -2.16, "conduction": 5.31}}, "HISS": {"4H-SiC": {"valence": 0.0, "conduction": 3.67}, "amorphous SiO₂": {"valence": -2.49, "conduction": 6.05}}, "TASK": {"4H-SiC": {"valence": 0.0, "conduction": 2.96}, "amorphous SiO₂": {"valence": -1.96, "conduction": 6.53}}, "r²SCAN": {"4H-SiC": {"valence": 0.0, "conduction": 2.6}, "amorphous SiO₂": {"valence": -1.73, "conduction": 4.63}}, "G₀W₀ from HSE06, in the bulk crystal, on HSE06's scale, with no like correction to the defect's levels": {"known_error": "G₀W₀'s edges aren't shown to be better than the hybrids'. It has no vertex terms or vibrations, its gap of Si is 1.41 eV, or 26% over the 1.12 measured at room temperature, and a start from r²SCAN made seven crystals' gaps 6 to 15% narrower.", "4H-SiC": {"valence": -0.68, "conduction": 3.01}}}, "lowest held charges as the Fermi level rises through the gap of 4H-SiC": {"HSE06": ["0", "−2"], "HISS": ["0", "−2"], "TASK": ["0", "−2"], "r²SCAN": ["0", "−2"]}, "charge_transition_levels": [{"charges": "+2/+1", "eV": {"HSE06": -0.43, "HISS": -0.41}, "against 4H-SiC": {"under the valence edge": ["HSE06", "HISS"]}, "in_HSE06": {"both_charges_can_be_the_lowest": false, "mass_weighted_distortion_angstrom_root_u": 1.3, "from the edges of 4H-SiC, eV": {"over_valence": -0.43, "under_conduction": 3.57}, "from the edges of amorphous SiO₂, eV": {"over_valence": 1.73, "under_conduction": 5.75}, "at the fixed atoms of charge +2": {"vertical_level_eV": 0.02, "relaxation_energy_eV": 0.45}, "eV in a cell of twice the area": -0.5}}, {"charges": "+2/0", "eV": {"HSE06": -0.49, "HISS": -0.32}, "against 4H-SiC": {"under the valence edge": ["HSE06", "HISS"]}, "in_HSE06": {"both_charges_can_be_the_lowest": true, "mass_weighted_distortion_angstrom_root_u": 4.0, "note": "The two charges differ in their bonds, so the distortion and any relaxation energy include that rebonding, which may have a barrier.", "from the edges of 4H-SiC, eV": {"over_valence": -0.49, "under_conduction": 3.63}, "from the edges of amorphous SiO₂, eV": {"over_valence": 1.66, "under_conduction": 5.81}, "eV in a cell of twice the area": -0.52}}, {"charges": "+1/0", "eV": {"HSE06": -0.55, "HISS": -0.24, "TASK": -0.7, "r²SCAN": -0.8}, "against 4H-SiC": {"under the valence edge": ["HSE06", "HISS", "TASK", "r²SCAN"]}, "in_HSE06": {"both_charges_can_be_the_lowest": false, "mass_weighted_distortion_angstrom_root_u": 3.3, "note": "The two charges differ in their bonds, so the distortion and any relaxation energy include that rebonding, which may have a barrier.", "from the edges of 4H-SiC, eV": {"over_valence": -0.55, "under_conduction": 3.69}, "from the edges of amorphous SiO₂, eV": {"over_valence": 1.6, "under_conduction": 5.87}, "at the fixed atoms of charge +1": {"vertical_level_eV": 1.75, "relaxation_energy_eV": 2.3}, "eV in a cell of twice the area": -0.54}}, {"charges": "0/−1", "eV": {"HSE06": 3.97, "HISS": 4.43, "TASK": 3.24, "r²SCAN": 3.23}, "against 4H-SiC": {"over the conduction edge": ["HSE06", "HISS", "TASK", "r²SCAN"]}, "in_HSE06": {"both_charges_can_be_the_lowest": false, "mass_weighted_distortion_angstrom_root_u": 4.7, "note": "The two charges differ in their bonds, so the distortion and any relaxation energy include that rebonding, which may have a barrier.", "from the edges of 4H-SiC, eV": {"over_valence": 3.97, "under_conduction": -0.83}, "from the edges of amorphous SiO₂, eV": {"over_valence": 6.12, "under_conduction": 1.35}, "at the fixed atoms of charge −1": {"vertical_level_eV": 1.4, "relaxation_energy_eV": 2.57}, "eV in a cell of twice the area": 3.98}}, {"charges": "0/−2", "eV": {"HSE06": 2.9, "HISS": 3.31, "TASK": 2.64, "r²SCAN": 2.37}, "against 4H-SiC": {"in the gap": ["HSE06", "HISS", "TASK", "r²SCAN"]}, "in_HSE06": {"both_charges_can_be_the_lowest": true, "mass_weighted_distortion_angstrom_root_u": 15.4, "note": "The two charges differ in their bonds, so the distortion and any relaxation energy include that rebonding, which may have a barrier.", "from the edges of 4H-SiC, eV": {"over_valence": 2.9, "under_conduction": 0.23}, "from the edges of amorphous SiO₂, eV": {"over_valence": 5.06, "under_conduction": 2.41}, "eV in a cell of twice the area": 2.88}}, {"charges": "−1/−2", "eV": {"HSE06": 1.84, "HISS": 2.2, "TASK": 2.04, "r²SCAN": 1.5}, "against 4H-SiC": {"in the gap": ["HSE06", "HISS", "TASK", "r²SCAN"]}, "in_HSE06": {"both_charges_can_be_the_lowest": false, "mass_weighted_distortion_angstrom_root_u": 13.7, "note": "The two charges differ in their bonds, so the distortion and any relaxation energy include that rebonding, which may have a barrier.", "from the edges of 4H-SiC, eV": {"over_valence": 1.84, "under_conduction": 1.3}, "from the edges of amorphous SiO₂, eV": {"over_valence": 4.0, "under_conduction": 3.48}, "eV in a cell of twice the area": 1.77}}], "U = E(q+1) + E(q−1) − 2E(q), in eV, by q": {"+1": {"HSE06": -0.12, "HISS": 0.17}, "0": {"HSE06": 4.52, "HISS": 4.66, "TASK": 3.94, "r²SCAN": 4.03}, "−1": {"HSE06": -2.13, "HISS": -2.23, "TASK": -1.2, "r²SCAN": -1.73}}, "charge_states": [{"charge": "+2", "formation_energy_eV": {"HSE06": 6.05, "HISS": 6.0}, "in_HSE06": {"net_spin_moment_mu_B": 0, "atoms": [{"atom": "C266", "bonds_angstrom": {"O249": 1.268, "O215": 1.272, "O230": 1.29}, "bond_angles_degrees": [117.5, 119.8, 122.7], "iao_charge": 0.79}], "new_bonds_angstrom": {"O215–C266": 1.27, "O230–C266": 1.29, "O249–C266": 1.27}, "largest_move_of_a_host_atom_angstrom": {"within 5 Å": 0.58, "beyond": 0.29}, "localised_orbitals": [{"eV": -0.06, "spin": "both", "filling": 0.0, "share_on_the_near_atoms": 0.62, "largest_shares": {"C143": 0.48, "C108": 0.08}}, {"eV": 2.86, "spin": "both", "filling": 0.0, "share_on_the_near_atoms": 0.6, "largest_shares": {"C266": 0.24, "O249": 0.07, "O215": 0.06, "O230": 0.06}}], "included_correction_for_periodic_images_eV": 0.42, "near_atoms_angstrom": {"C266": [-0.09, 0.34, 0.52], "O230": [0.82, -0.56, 0.63], "O215": [0.19, 1.47, 0.01], "O249": [-1.25, 0.05, 0.95], "C143": [0.13, -0.79, -1.9], "Si180": [0.74, -2.32, 0.78], "Si129": [-1.51, -0.01, -2.35], "Si145": [0.14, 2.41, -1.48], "Si131": [1.79, -0.02, -2.24], "O200": [-0.87, -2.65, 0.66], "Si173": [-2.83, 0.29, 0.37], "Si141": [0.09, -2.67, -1.71], "C138": [-2.95, -0.61, -1.28], "C130": [-1.43, 1.86, -2.31], "C133": [1.72, 1.85, -2.25], "O228": [-2.94, 1.87, 0.08], "O242": [-0.1, 2.53, 2.47]}}, "change of HSE06's formation energy in a cell of twice the area, eV": 0.05}, {"charge": "+1", "formation_energy_eV": {"HSE06": 5.62, "HISS": 5.59, "r²SCAN": 6.18}, "in_HSE06": {"net_spin_moment_mu_B": 1, "atoms": [{"atom": "C266", "bonds_angstrom": {"O249": 1.271, "O215": 1.275, "O230": 1.292}, "bond_angles_degrees": [116.7, 120.6, 122.4], "iao_charge": 0.8}, {"atom": "C143", "bonds_angstrom": {"Si129": 1.841, "Si141": 1.85, "Si131": 1.857}, "bond_angles_degrees": [113.7, 114.0, 120.7], "iao_charge": -0.86, "iao_charge_in_the_clean_stack": -1.12}], "new_bonds_angstrom": {"O215–C266": 1.28, "O230–C266": 1.29, "O249–C266": 1.27}, "largest_move_of_a_host_atom_angstrom": {"within 5 Å": 0.47, "beyond": 0.22}, "hirshfeld_spins": {"C143": 0.55}, "hyperfine_couplings_MHz": [{"atom": "C143", "isotope": "C-13", "isotropic": 76.7, "principal_values": [11.9, 12.0, 206.3]}, {"atom": "Si129", "isotope": "Si-29", "isotropic": 33.4, "principal_values": [31.9, 33.2, 35.2]}, {"atom": "Si131", "isotope": "Si-29", "isotropic": 32.0, "principal_values": [30.8, 31.9, 33.4]}, {"atom": "C107", "isotope": "C-13", "isotropic": 21.5, "principal_values": [15.9, 16.1, 32.6]}], "localised_orbitals": [{"eV": 1.61, "spin": "down", "filling": 0.0, "share_on_the_near_atoms": 0.73, "largest_shares": {"C143": 0.51}}], "included_correction_for_periodic_images_eV": 0.15, "near_atoms_angstrom": {"C266": [-0.06, 0.33, 0.54], "O230": [0.85, -0.54, 0.8], "O215": [0.25, 1.46, 0.03], "O249": [-1.24, 0.06, 0.91], "C143": [0.1, -0.77, -1.75], "Si180": [0.73, -2.3, 0.78], "Si129": [-1.48, -0.03, -2.34], "Si145": [0.14, 2.4, -1.47], "Si131": [1.73, -0.05, -2.26], "O200": [-0.88, -2.64, 0.66], "Si173": [-2.83, 0.28, 0.35], "Si141": [0.08, -2.62, -1.69], "C130": [-1.43, 1.85, -2.3], "C138": [-2.97, -0.61, -1.29], "C133": [1.71, 1.84, -2.25], "O228": [-2.96, 1.87, 0.08], "O242": [-0.11, 2.53, 2.48]}}, "change of HSE06's formation energy in a cell of twice the area, eV": -0.02}, {"charge": "0", "formation_energy_eV": {"HSE06": 5.06, "HISS": 5.35, "r²SCAN": 5.38}, "in_HSE06": {"net_spin_moment_mu_B": 0, "atoms": [{"atom": "C266", "bonds_angstrom": {"O249": 1.38, "O230": 1.398, "O215": 1.41, "C143": 1.575}, "bond_angles_degrees": [104.7, 106.7, 107.6, 109.5, 111.1, 117.2], "iao_charge": 0.62}], "new_bonds_angstrom": {"C143–C266": 1.57, "O215–C266": 1.41, "O230–C266": 1.4, "O249–C266": 1.38}, "largest_move_of_a_host_atom_angstrom": {"within 5 Å": 0.36, "beyond": 0.18}, "included_correction_for_periodic_images_eV": 0.0, "near_atoms_angstrom": {"C266": [0.0, 0.0, 0.0], "O249": [-1.19, -0.09, 0.69], "O230": [0.92, -0.69, 0.8], "O215": [0.32, 1.37, -0.07], "C143": [0.05, -0.63, -1.44], "Si180": [0.78, -2.35, 0.81], "Si145": [0.15, 2.34, -1.44], "Si173": [-2.74, 0.23, 0.31], "Si129": [-1.48, -0.03, -2.34], "Si131": [1.7, -0.04, -2.23], "O200": [-0.83, -2.76, 0.7], "Si141": [0.07, -2.56, -1.63], "C130": [-1.44, 1.85, -2.32], "C138": [-3.0, -0.63, -1.34], "C133": [1.73, 1.84, -2.3], "O228": [-2.94, 1.83, 0.06], "O242": [-0.11, 2.5, 2.47]}}, "change of HSE06's formation energy in a cell of twice the area, eV": 0.0}, {"charge": "−1", "formation_energy_eV": {"HSE06": 9.03, "HISS": 9.78, "r²SCAN": 8.61}, "in_HSE06": {"net_spin_moment_mu_B": 1, "atoms": [{"atom": "C266", "bonds_angstrom": {"O230": 1.376, "O249": 1.384, "O215": 1.428, "C143": 1.567}, "bond_angles_degrees": [106.0, 106.7, 108.1, 109.7, 110.4, 115.9], "iao_charge": 0.62}, {"atom": "C155", "bonds_angstrom": {"Si141": 1.816, "Si137": 1.816, "Si153": 1.819}, "bond_angles_degrees": [113.3, 115.4, 118.8], "iao_charge": -0.91, "iao_charge_in_the_clean_stack": -0.59}, {"atom": "O200", "bonds_angstrom": {"Si180": 1.571}, "iao_charge": -0.9, "iao_charge_in_the_clean_stack": -0.66}], "new_bonds_angstrom": {"C143–C266": 1.57, "O215–C266": 1.43, "O230–C266": 1.38, "O249–C266": 1.38}, "broken_bonds_angstrom": {"C155–O200": 2.23}, "largest_move_of_a_host_atom_angstrom": {"within 5 Å": 0.8, "beyond": 0.45}, "hirshfeld_spins": {"C155": 0.42, "O200": 0.27}, "hyperfine_couplings_MHz": [{"atom": "C155", "isotope": "C-13", "isotropic": 156.3, "principal_values": [107.2, 107.7, 253.9]}, {"atom": "O200", "isotope": "O-17", "isotropic": -126.3, "principal_values": [-217.8, -81.2, -79.9]}, {"atom": "C123", "isotope": "C-13", "isotropic": 35.0, "principal_values": [31.7, 31.8, 41.5]}, {"atom": "Si137", "isotope": "Si-29", "isotropic": 23.7, "principal_values": [20.2, 24.4, 26.5]}], "localised_orbitals": [{"eV": 1.75, "spin": "up", "filling": 1.0, "share_on_the_near_atoms": 0.29, "largest_shares": {"C155": 0.44, "O200": 0.24}}], "included_correction_for_periodic_images_eV": 0.15, "near_atoms_angstrom": {"C266": [0.0, -0.02, 0.0], "O249": [-1.19, -0.13, 0.69], "O230": [0.96, -0.65, 0.77], "O215": [0.28, 1.38, -0.07], "C143": [0.04, -0.64, -1.43], "Si180": [0.87, -2.34, 0.94], "Si145": [0.13, 2.35, -1.43], "Si173": [-2.73, 0.2, 0.3], "Si129": [-1.49, -0.04, -2.33], "Si131": [1.67, -0.05, -2.21], "Si141": [0.03, -2.57, -1.52], "O200": [-0.59, -2.86, 1.22], "C130": [-1.45, 1.85, -2.32], "C138": [-3.02, -0.65, -1.35], "C133": [1.71, 1.84, -2.29], "O228": [-2.95, 1.79, 0.05], "O242": [-0.07, 2.48, 2.49], "C155": [-1.46, -3.31, -0.78], "Si137": [-3.0, -2.55, -1.37], "Si153": [-1.4, 4.97, -0.54]}}, "change of HSE06's formation energy in a cell of twice the area, eV": 0.02, "higher_forms_without_the_electronic_search": {"r²SCAN": [{"eV_higher": 0.88, "net_spin_moment_mu_B": 1, "new_bonds_angstrom": {"C143–C266": 1.5, "O230–C266": 1.38, "O249–C266": 1.36}}, {"eV_higher": 0.95, "net_spin_moment_mu_B": 1, "new_bonds_angstrom": {"C143–C266": 1.51, "O215–C266": 1.36, "O249–C266": 1.35}}]}}, {"charge": "−2", "formation_energy_eV": {"HSE06": 10.87, "HISS": 11.98, "r²SCAN": 10.11}, "in_HSE06": {"net_spin_moment_mu_B": 0, "atoms": [{"atom": "C266", "bonds_angstrom": {"O249": 1.357, "O230": 1.385, "O215": 1.423, "C143": 1.556}, "bond_angles_degrees": [105.3, 107.3, 107.6, 108.2, 111.2, 116.9], "iao_charge": 0.62}, {"atom": "C155", "bonds_angstrom": {"Si141": 1.79, "Si153": 1.794, "Si137": 1.799}, "bond_angles_degrees": [110.4, 114.1, 114.8], "iao_charge": -1.21, "iao_charge_in_the_clean_stack": -0.59}, {"atom": "O200", "bonds_angstrom": {"Si180": 1.634, "Si177": 1.827, "Si192": 1.874}, "bond_angles_degrees": [95.5, 125.4, 128.3], "iao_charge": -0.86, "iao_charge_in_the_clean_stack": -0.66}, {"atom": "Si173", "bonds_angstrom": {"O231": 1.619, "O230": 1.622, "O228": 1.633, "C138": 1.869}, "bond_angles_degrees": [104.1, 106.2, 106.9, 107.5, 110.6, 121.2], "iao_charge": 1.66, "iao_charge_in_the_clean_stack": 1.66}, {"atom": "O249", "bonds_angstrom": {"C266": 1.357, "Si180": 1.646}, "bond_angles_degrees": [134.1], "iao_charge": -0.63, "iao_charge_in_the_clean_stack": -0.9}, {"atom": "Si180", "bonds_angstrom": {"O211": 1.605, "O200": 1.634, "O249": 1.646, "C156": 1.84}, "bond_angles_degrees": [91.6, 106.5, 110.1, 112.7, 116.0, 118.2], "iao_charge": 1.63, "iao_charge_in_the_clean_stack": 1.63}, {"atom": "O230", "bonds_angstrom": {"C266": 1.385, "Si173": 1.622}, "bond_angles_degrees": [130.5], "iao_charge": -0.66, "iao_charge_in_the_clean_stack": -0.9}], "new_bonds_angstrom": {"C143–C266": 1.56, "Si173–O230": 1.62, "Si177–O200": 1.83, "Si180–O249": 1.65, "Si192–O200": 1.87, "O215–C266": 1.42, "O230–C266": 1.39, "O249–C266": 1.36}, "broken_bonds_angstrom": {"C155–O200": 5.18, "Si173–O249": 3.78, "Si180–O230": 3.35}, "largest_move_of_a_host_atom_angstrom": {"within 5 Å": 4.06, "beyond": 0.57}, "included_correction_for_periodic_images_eV": 0.51, "near_atoms_angstrom": {"C266": [-0.06, 0.05, -0.02], "O249": [0.92, -0.49, 0.75], "O230": [-1.23, -0.15, 0.68], "O215": [0.16, 1.46, -0.08], "C143": [0.04, -0.59, -1.43], "Si180": [1.54, -2.01, 0.9], "Si129": [-1.48, 0.0, -2.34], "Si131": [1.71, -0.01, -2.19], "Si173": [-2.77, 0.18, 0.28], "Si145": [0.13, 2.42, -1.44], "Si141": [0.02, -2.53, -1.42], "C130": [-1.45, 1.89, -2.33], "C138": [-3.0, -0.63, -1.39], "C133": [1.71, 1.88, -2.28], "O242": [-0.22, 2.34, 2.49], "O228": [-2.97, 1.79, 0.05], "C156": [1.64, -3.06, -0.6], "O200": [2.96, -1.42, 1.46], "C155": [-1.42, -3.24, -0.63], "O211": [0.88, -2.83, 2.11], "O231": [-3.67, -0.25, 1.55], "Si137": [-2.93, -2.55, -1.34], "Si177": [3.24, -0.27, 2.86], "Si192": [4.35, -0.75, 0.4], "Si153": [-1.39, -5.03, -0.52]}}, "change of HSE06's formation energy in a cell of twice the area, eV": -0.06, "higher_forms_without_the_electronic_search": {"r²SCAN": [{"eV_higher": 0.93, "net_spin_moment_mu_B": 0, "new_bonds_angstrom": {"C143–C266": 1.56, "Si186–O200": 1.82, "O215–C266": 1.45, "O230–C266": 1.38, "O249–C266": 1.4}, "broken_bonds_angstrom": {"C155–O200": 3.16}}, {"eV_higher": 2.44, "net_spin_moment_mu_B": 0, "new_bonds_angstrom": {"Si129–C266": 1.97, "C143–C266": 1.6, "Si177–O230": 1.9, "O215–C266": 1.41, "O249–C266": 1.4}}]}}], "to_add_to_HSE06's_formation_energies_eV": {"with C from 4H-SiC that is in equilibrium with the element Si": 0.55, "with Si from amorphous SiO₂ that is in equilibrium with the element O": -8.58}, "charges_tried_and_not_held": {"TASK": {"+2": "a hole lay in the stack's own filled states, wholly or in part"}, "r²SCAN": {"+4": "a hole lay in the stack's own filled states, wholly or in part", "+3": "a hole lay in the stack's own filled states, wholly or in part", "+2": "a hole lay in the stack's own filled states, wholly or in part"}}, "agreement_of_the_functionals": {"formation_energies_of_one_sign": "5 of 5"}, "run_times": ["r²SCAN relaxation in our DFT code, 23 runs (265 atoms): 40 to 391 s each on 16 vCPUs (AMD EPYC, AMD EPYC 9755, Intel Xeon, Intel Xeon 6975P-C, Intel Xeon Platinum 8124M).", "search of the defect's forms with the learned potential PET-MAD, 2 runs (265 atoms): 303 to 376 s each on 16 vCPUs (AMD EPYC).", "r²SCAN single point with a search for lower states in our DFT code (265 atoms): 95 s on 16 vCPUs (AMD EPYC).", "r²SCAN rough single points on the proposed forms in our DFT code, 3 runs (265 atoms): 54 to 126 s each on 16 vCPUs (AMD EPYC, Intel Xeon 6975P-C, Intel Xeon Platinum 8488C).", "relaxations with a learned potential, and not DFT, 10 runs (265 atoms): 8 to 20 s each on one shared H100.", "r²SCAN single point with a search for lower states in our DFT code, 7 runs (265 atoms): 11 to 23 s each on one H100.", "r²SCAN relaxation in our DFT code, 7 runs (265 atoms): 10 to 27 s each on one H100.", "HSE06 relaxation in our DFT code (265 atoms): 244 s on 16 vCPUs (AMD EPYC).", "HSE06 single point with a search for lower states in our DFT code (265 atoms): 29 s on one H200.", "HSE06 relaxation in our DFT code, 12 runs (265 to 530 atoms): 14 to 58 s each on one H100.", "HSE06 single point with a search for lower states in our DFT code, 8 runs (265 atoms): 28 to 37 s each on one H100.", "HISS single point with a search for lower states in our DFT code, 6 runs (265 atoms): 43 to 60 s each on one H100.", "TASK single point with a search for lower states in our DFT code, 5 runs (265 atoms): 11 to 20 s each on one H100.", "TASK single point with a search for lower states in our DFT code (265 atoms): 78 s on 16 vCPUs (AMD EPYC)."]}